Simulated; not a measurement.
{"step": "PtO(cod)* → Pt(cod)* + O*", "abbreviations": {"cod": "1,5-cyclooctadiene, C8H12"}, "face": "Pt(111)", "about": "Part of a network of reactions for the thermal atomic layer deposition of Pt on itself. The slab was cut from the crystal at rev-vdW-DF2's lattice (a = 3.954 Å), and is 6.8 Å thick, with its lowest 50% of atoms held. In rev-vdW-DF2's tests of this slab with Cl, CO and an adatom, a finer k-mesh than the energies' moved an energy of adsorption by up to 0.02 eV (1.5%), a wider cell (where the site was the same) by 0.03 eV (1.7%), and more held layers by 0.04 eV (2.7%), where the percentages are of those energies' mean size.", "method": "Plane-wave PAW DFT in our DFT code. rev-vdW-DF2 made the structures and vibrations, from starts that learned potentials proposed, and r²SCAN+rVV10, optB88-vdW and RPBE are single points on those structures. optB88-vdW is close kin to rev-vdW-DF2, so their agreement shows little, and RPBE has no dispersion, so it binds large fragments too weakly. A star marks what is adsorbed. Each fragment is alone in its cell on a clean face, where a film that grows is crowded and rough. Energies are electronic, with no zero-point energy unless they say so. The slab is Pt100, with its lowest 50 atoms held, in a cell of 1.69 nm² by 25 Å, with a dipole correction. Its k-mesh is 2×2 shifted for structures and 2×2 shifted for energies, which are extrapolated from a Gaussian smearing of 0.2 eV. Each energy had a search for lower electronic states. rev-vdW-DF2's also tested for a magnet, and the other methods have spin only where it found one. Wavenumbers are with the slab held still, so by the reduced mass the stretch of a bond to one of its atoms is too low, by up to about half where that atom is much the lighter. Reactants and products are each at their lowest found, and apart, from runs that aren't among those timed here. Atoms count as bonded within 1.22 times the sum of their covalent radii plus 0.1 Å, and hollows of different stacking aren't told apart.", "search": "The learned potential PET-MAD began 18 scans and 40 guesses with the bonds half made, and refined the lowest, which it also tried at 24 other places. Another learned potential climbed from 32 copies of the lowest tops. DFT tried 3 of the lowest paths, and a lower one may exist. Moves between sites and conformers are taken to be faster than the step. One calculator jumped between all these structures, which is the likely cause of any warning on its trajectory's energy.", "known_errors": ["Against 15 barriers of small molecules on Ru, Rh, Ir and NiAl, derived from measurements (three are those of functionals that match molecular beams, one of them RPBE), the mean absolute error was 0.41 eV (46% of the mean size) in rev-vdW-DF2, 0.50 (55%) in r²SCAN+rVV10, 0.35 (39%) in optB88-vdW and 0.16 (18%) in RPBE. On average rev-vdW-DF2 put the 7 from the gas 0.56 eV (77%) too low, the 5 splittings on the surface 0.29 eV (31%) too low and the 3 recombinations 0.28 eV (22%) too high. In rev-vdW-DF2, 29 differences between them of over 0.2 eV (0.87 on average) were 58% off, and 86% had the right sign. So rev-vdW-DF2 missed our pass mark (0.2 eV and 25%, with differences under 50% off and 85% right in sign). RPBE met it. Trends between faces are barely tested. No measured case had a halogen, a precursor or a large ligand, or was on Mo or a silicide.", "In all 26 whole reactions that were checked against tabulated enthalpies (of metal halides, carbonyls and RuO₄), all four methods put the way from the gaseous precursor to the film too far uphill, by a mean 1.6 to 1.9 eV a molecule (47% to 57% of the mean size). Their spread doesn't show this error, and how it's shared among the steps is unknown.", "A random 162 steps were searched again on PET-MAD alone, about three times as hard and from another seed. In rev-vdW-DF2 its top was over 0.1 eV lower (about 14% of a typical barrier) in 24, and that much higher in 11. Only 10 of the lower ones were converged saddles that lead to the products, and those were at most 0.5 eV lower.", "As a test of the program alone, VASP made r²SCAN+rVV10 single points on the same structures for 1099 steps of smaller fragments without spin. Its barriers differed from our DFT code's by a mean 0.004 eV (0.6% of their mean size), and by at most 0.03."], "outcome": "The top is a saddle that was converged on DFT's forces, with a negative curvature along its mode. DFT relaxations from its two sides gave the structures before and after it. Those could stop at 0.05 eV/Å, so either may be a shelf and no true minimum.", "top_above_the_reactants_eV": {"rev-vdW-DF2": 0.12, "r²SCAN+rVV10": 0.13, "optB88-vdW": 0.14, "RPBE": 0.25, "range": "0.13 eV, 81% of their mean size (0.02 eV without RPBE)"}, "reaction_energy_eV": {"rev-vdW-DF2": -0.53, "r²SCAN+rVV10": -0.6, "optB88-vdW": -0.49, "RPBE": -0.45, "range": "0.15 eV, 29% of their mean size (0.11 eV without RPBE)", "signs": "agree"}, "rates": {"about": "By transition-state theory, at kT/h over the highest in free energy of the top and the two sides, with no tunnelling, diffusion or count of equivalent paths. Where two fragments meet, a constant is per site, and is to be multiplied by both coverages. The adsorbate's atoms vibrate harmonically on a rigid slab, with imaginary modes and those under 50 cm⁻¹ raised to that, which understates the entropy of what is loosely bound.", "°C": [200, 300, 400], "forward": {"rev-vdW-DF2_zero_point_change_to_the_top_eV": -0.03, "rev-vdW-DF2_prefactor_over_the_top_at_300_°C_per_s": "3.2e+12", "log10_rate_constant_per_s": {"rev-vdW-DF2": [11.5, 11.7, 11.9], "r²SCAN+rVV10": [11.5, 11.7, 11.8], "optB88-vdW": [11.4, 11.6, 11.8], "RPBE": [10.2, 10.6, 10.9], "range": [1.3, 1.1, 1.0], "range_without_RPBE": [0.1, 0.1, 0.1]}}, "backward": {"rev-vdW-DF2_zero_point_change_to_the_top_eV": -0.02, "rev-vdW-DF2_prefactor_over_the_top_at_300_°C_per_s": "3.1e+12", "log10_rate_constant_per_s": {"rev-vdW-DF2": [5.7, 6.9, 7.8], "r²SCAN+rVV10": [4.9, 6.2, 7.2], "optB88-vdW": [6.0, 7.1, 7.9], "RPBE": [5.2, 6.5, 7.4], "range": [1.1, 0.9, 0.7], "range_without_RPBE": [1.1, 0.9, 0.7]}}}, "in_rev-vdW-DF2": {"apart": {"PtO(cod)*": "Pt to 2 Pt; O to 2 Pt", "Pt(cod)*": "Pt to 3 Pt", "O*": "O to 3 Pt"}, "along_the_path": {"before": {"eV_against_the_top_on_the_structures_mesh": -0.11, "parting_Pt1–O22_Å": 2.03, "bonded": "Pt to 2 Pt; O to 2 Pt"}, "top": {"eV_against_the_top_on_the_structures_mesh": 0.0, "parting_Pt1–O22_Å": 2.26, "bonded": "Pt to 3 Pt; O to 2 Pt"}, "after": {"eV_against_the_top_on_the_structures_mesh": -0.5, "parting_Pt1–O22_Å": 3.11, "bonded": "Pt to 3 Pt; O to 3 Pt"}}, "at_the_top": {"bonds_to_the_slab_Å": {"Pt1–Pt(s)": [2.59, 2.73, 2.93], "O22–Pt(s)": [2.05, 2.07]}, "own_bonds_Å": {"Pt1–C2": 2.14, "Pt1–C4": 2.15, "C2–C4": 1.43, "C4–C6": 1.51, "C6–C9": 1.54, "Pt1–C12": 2.22, "C9–C12": 1.52, "Pt1–C14": 2.21, "C12–C14": 1.41, "C14–C16": 1.51, "C2–C19": 1.52, "C16–C19": 1.54, "Pt1–O22": 2.26}, "bader_charge_e": -0.06, "bader_charges_e": {"Pt1": 0.38, "C2": -0.07, "C4": -0.06, "C6": 0.06, "C9": 0.06, "C12": -0.07, "C14": -0.06, "C16": 0.05, "C19": 0.05, "O22": -0.75}, "work_function_eV": {"clean": 5.94, "with_it": 4.7}, "d_band_centre_of_the_bonded_atoms_when_clean_eV": -2.17, "largest_move_of_a_slab_atom_Å": 0.12, "wavenumbers_cm-1": "60i 35 47 63 90 109 146 171 175 229 247 298 326 336 364 426 435 456 489 553 667 683 765 789 811 827 855 865 881 958 962 981 985 992 1052 1070 1146 1163 1169 1204 1215 1227 1284 1290 1321 1326 1353 1367 1408 1415 1436 1439 1464 1475 2908 2909 2919 2944 2954 2967 2971 2990 3005 3013 3019 3047", "structure_Å": "Pt1 0.00 0.00 2.16; C2 -1.27 -1.42 3.14; H3 -1.92 -1.88 2.38; C4 -1.65 -0.10 3.53; H5 -2.52 0.32 3.01; C6 -1.29 0.58 4.83; H7 -2.00 0.28 5.62; H8 -1.43 1.66 4.68; C9 0.17 0.31 5.26; H10 0.49 1.12 5.94; H11 0.24 -0.62 5.83; C12 1.11 0.26 4.07; H13 1.71 1.15 3.88; C14 1.53 -0.93 3.46; H15 2.46 -0.90 2.87; C16 1.04 -2.32 3.80; H17 1.57 -2.70 4.69; H18 1.32 -2.98 2.96; C19 -0.49 -2.41 4.00; H20 -0.82 -3.43 3.73; H21 -0.76 -2.27 5.05; O22 1.14 1.81 1.44; Pt(s) 0.13 -2.01 0.04; Pt(s) -1.36 0.45 0.00; Pt(s) 1.62 0.40 0.00; Pt(s) 0.06 2.89 0.07"}}, "notes": ["Whatever has over nine atoms other than H is in a wider cell than the rest. Each energy is taken against its own cell's clean slab."], "run_times": ["a search for a fragment's poses with the learned potential PET-MAD (122 atoms): 1,451 s on 16 vCPUs (Intel Xeon).", "a search for a step's saddles with the learned potential PET-MAD (122 atoms): 1,440 s on 16 vCPUs (Intel Xeon).", "rev-vdW-DF2 search for a saddle and its ends in our DFT code, with the learned potential PET-MAD choosing the steps, 2 runs (122 atoms): 1,465 to 1,875 s each on 16 vCPUs (AMD EPYC, Intel Xeon).", "rev-vdW-DF2 relaxation of a slab in our DFT code (100 atoms): 124 s on 16 vCPUs (Intel Xeon).", "rev-vdW-DF2 single point on a slab in our DFT code, with a search for lower electronic states, 3 runs (100 to 122 atoms): 39 to 841 s each on 16 vCPUs (AMD EPYC).", "r²SCAN+rVV10 single point on a slab in our DFT code, with a search for lower electronic states, 2 runs (100 to 122 atoms): 258 to 296 s each on 16 vCPUs (AMD EPYC).", "optB88-vdW single point on a slab in our DFT code, with a search for lower electronic states, 2 runs (100 to 122 atoms): 83 to 193 s each on 16 vCPUs (AMD EPYC, Intel Xeon).", "RPBE single point on a slab in our DFT code, with a search for lower electronic states, 2 runs (100 to 122 atoms): 102 to 174 s each on 16 vCPUs (AMD EPYC, Intel Xeon).", "searches for saddles and their ends with a learned potential, and not DFT (122 atoms): 18 s on one shared H100.", "rev-vdW-DF2 force constants of an adsorbate by finite differences in our DFT code, 4 runs (122 atoms): 1,265 to 1,816 s each on 16 vCPUs (AMD EPYC)."]}